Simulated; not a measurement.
{"formula": "AgCd2AlO4", "space_group": "I-42m", "property": "self-trapping of a carrier as a small polaron", "of": {"carrier": "electron"}, "method": {"name": "r²SCAN supercell at one k-point, searched from several distortions in PBEsol, with the carrier's self-interaction avoided by taking its energy from an orbital of the distorted, neutral cell and its forces from a run with a twentieth of it", "program": "VASP 6.6.1, with our DFT code for the permittivities", "known_error": "In 34 cases in oxides and halides, of which only three were free holes, it agreed with measurement on whether a carrier traps itself."}, "notes": ["A starting distortion around a single atom was calculated for Cd and Ag, and for no other element.", "The remaining notes are on the crystal's structure and ground state.", "r²SCAN puts Cu's and Ag's filled d levels too high, so such a compound's gap is typically 0.8 to 1.5 eV too narrow, and can close."], "structure": {"cell": {"a": 5.116, "c": 8.756}, "sites": [["Ag", "2a", 0, 0, 0], ["Cd", "4d", 0, 0.5, 0.25], ["Al", "2b", 0, 0, 0.5], ["O", "8i", 0.2011, 0.2011, 0.3854]], "relaxed_in": "r²SCAN", "starting_structure": "a calculated one from the Alexandria database"}, "values": {"trapping_energy_eV": 0.0}, "ground_state": {"method": "r²SCAN", "program": "our DFT code", "energy_above_hull_meV_per_atom": 93, "magnetic_order": "none"}, "notes_on_the_results": {"notes": ["The supercell has 64 atoms, and its images lie 10.2 Å apart. In that cell, at one mean-value k-point, away from Γ, VASP relaxed three starting distortions with PBEsol, in which none bound the electron, and then the likeliest of them with r²SCAN. In r²SCAN, at that k-point, the undistorted cell's lowest empty orbital is 52% on O, 27% on Cd and 19% on Ag, counting only what lies within spheres about the atoms, which would miss much of it if it is s-like.", "No self-trapped electron was found. From the likeliest starting structure it spread too far to count as localised in both functionals, even when the forces that it exerts on the atoms were artificially increased. So the trapping energy is given as 0. A large polaron, wider than the cell, isn't ruled out."]}, "run_times": {"this_property": ["Our DFT code, r²SCAN single point (8 atoms, 75 k-points): 6 s on 4 vCPUs (AMD EPYC).", "Our DFT code, r²SCAN DFPT Γ-point phonons, permittivity and Born charges with their ground state (8 atoms, 300 k-points, 9×9×9 k-mesh for the density and further k-points of its own for the field's response): 67 s on 16 vCPUs (AMD EPYC).", "Our DFT code, r²SCAN DFPT Γ-point phonons with their ground state (8 atoms, 12×12×12 k-mesh): 79 s on 16 vCPUs (AMD EPYC)."]}}